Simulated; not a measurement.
{"formula": "Ba3Fe2RuO9", "space_group": "P-3m1", "property": "magnetic moments under pressure", "method": {"name": "r²SCAN+U (U = 2.5 eV on Fe), from cells of slightly less and more volume with the shape and atoms relaxed, at 0 K", "program": "dft", "known_error": "In our tests of r²SCAN on three strongly magnetic metals, the net moment's fall with pressure was within 12% of the measured one in two of them, but three times too small in YFe₂, and in 29 crystals whose d ln m/d ln V was 1 or more, another meta-GGA found no magnetic order in half, and typically differed by a factor of two in the rest."}, "notes": ["The remaining notes are on the crystal's structure and ground state.", "r²SCAN+U can choose the wrong magnetic order, or give one to a crystal that really has none."], "caution": "The crystal's structure or ground state is in some doubt; see the notes after the results.", "structure": {"cell": {"a": 5.685, "c": 6.991}, "sites": [["Ba", "1a", 0, 0, 0], ["Ba", "2d", "1/3", "2/3", 0.3329], ["Fe", "2d", "1/3", "2/3", 0.8529], ["Ru", "1b", 0, 0, 0.5], ["O", "3e", 0.5, 0, 0], ["O", "6i", 0.1609, 0.8391, 0.6587]], "relaxed_in": "r²SCAN+U (U = 2.5 eV on Fe)", "starting_structure": "a calculated one from the Alexandria database"}, "values": {"log_moment_slope_with_log_volume": 0.09, "hydrostatic_bulk_modulus_GPa": 142}, "ground_state": {"method": "r²SCAN+U", "program": "dft", "energy_above_hull_meV_per_atom": 7, "magnetic_order": "ferrimagnetic"}, "notes_on_the_results": {"notes": ["With 2% less and more volume (steps of 0.02 in ln V), and the shape and atoms relaxed, in the same magnetic order, the pressure changes by +2.99 and −2.70 GPa, which is a bulk modulus of 142 GPa. Each 1% of volume changes a by 0.33% and c by 0.34%.", "The integral of the spin density's size, which is 0.71 μB per atom, changes by −0.20% when squeezed and by +0.18% when stretched, so d ln m/d ln V is 0.09. The net moment doesn't change.", "The remaining notes are on the crystal's structure and ground state.", "The crystal lies 7 meV per atom above another structure of this formula, one built by analogy with a form of Ba₃Fe₂WO₉, in space group P6_3mc.", "In its magnetic order, a distortion shifts atoms by up to 0.01 Å, which is averaged out in the structure that is given.", "The ground state's Fermi level lies about 0.2 eV below a gap of about 0.6 eV, with 1 hole between them for every 15 atoms.", "The crystal comes out as a metal with its U, which suits insulators: a U favours moments, and an order of charges or orbitals that would open a gap can be missed.", "The ground state leaves out spin–orbit coupling, which is strong on Ru, and can change or remove the moments, and with them the order and any gap."]}, "run_times": {"this_property": ["r²SCAN+U relaxation in a fixed cell, 5 runs (15 atoms, 525 k-points, spin-polarised): from 32 s (2 steps) to 64 s (5 steps) on 16 vCPUs (AMD EPYC), summing to 4.0 min."]}}